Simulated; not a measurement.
{"material": "amorphous Y₀.₅Zr₀.₅O₁.₂₇N₀.₃₂ on GaN", "family": "amorphous insulators on GaN and silicon carbide", "design": {"channel": "GaN", "host": "Zr", "guest": "Y", "share": 0.5, "nitrogen": 0.2}, "what": "one cell of amorphous Y₀.₅Zr₀.₅O₁.₂₇N₀.₃₂", "formula": "Y19Zr19N11O50", "method": "Quenched from the melt with the learned potential PET-MAD, which also gave the vibrations, and relaxed with its cell in r²SCAN (our DFT code). The gap with vibrations is from one snapshot, so its difference from the gap at rest is noisy. A gap is at Γ. It passes over one filled level for every 20 anions, and up to as many empty ones that are spread over fewer than ten atoms. The optical permittivity is from r²SCAN in VASP.", "check_against_measurements": {"summary": "Barriers for holes were compared with 18 photoemission values from three groups, mostly of simple oxides on GaN. A change of insulator within one group's values was 0.63 eV off, against 1.03 eV for predicting no change, but among the metal oxides alone it was hardly better than predicting no change. Barriers for electrons failed the same check (1.6 eV off, no better than no change), and oxynitrides, the interface's own dipole and the other properties are unchecked.", "properties": {"barrier for holes": {"bar": "missed, with an error in a change of 0.63 eV, where 0.5 was allowed and predicting no change gives 1.03", "least_change_taken_as_resolved": "0.65 eV"}}, "failed": {"barrier for electrons": "an error in a change of 1.63 eV, against a bar of 0.50 and 1.60 for predicting no change"}}, "known_limit": "Against 12 measured cases on GaN and SiC, ten of this method's conduction edges were within about 0.8 eV, as often high as low. MgO's was about 3 eV too low, and that of an oxide of Al and Ti 1.5 eV too high. So a change in the barrier for electrons between insulators was no better than predicting none.", "caveats": ["By our own rule, a cell is partly crystallised if its cations' strongest Bragg peak is over half a perfect crystal's. Glassy ones have 0.15 to 0.4 of it, and some lie between.", "The hybrid's gaps of these glasses can miss those of real films by about 2 eV either way. Silica's is 9.9 eV against a measured 8.9 (Afanas'ev and Stesmans, 2000), and MgO's barriers on GaN are 2.3 eV for holes and 0.1 for electrons, against a measured 1.2 and 2.8 (Supardan and colleagues, 2019)."], "quench_ps": 13.8, "partly_crystallised": false, "density_g_cm3": 5.119, "optical_permittivity_zz": 4.648, "gap_ev": {"r2scan": 3.431, "hse06": 4.281, "dielectric_dependent_pbe0": 4.745, "dielectric_dependent_pbe0_with_vibrations": 4.412}, "cations": {"Y": {"anions_around": 6.368, "median_bond_angstrom": 2.308}, "Zr": {"anions_around": 5.737, "median_bond_angstrom": 2.113}}, "largest_force_left_ev_angstrom": 0.063, "structure_from_learned_potential": {"lattice_angstrom": [[11.274, 0.0, 0.0], [0.0, 11.274, 0.0], [0.0, 0.0, 11.274]], "sites_fractional": [["Y", 0.5754, 0.4228, 0.3408], ["O", 0.4005, 0.1906, 0.1002], ["N", 0.7786, 0.0658, 0.1204], ["Zr", 0.7938, 0.6092, 0.4171], ["Y", 0.4617, 0.8134, 0.9511], ["Zr", 0.2608, 0.1205, 0.01], ["Zr", 0.2755, 0.8746, 0.3979], ["Y", 0.7503, 0.8351, 0.6397], ["O", 0.8882, 0.86, 0.1913], ["N", 0.8932, 0.4956, 0.5192], ["O", 0.9283, 0.9297, 0.6741], ["Zr", 0.0837, 0.8606, 0.6014], ["O", 0.6525, 0.248, 0.8675], ["O", 0.6295, 0.7872, 0.177], ["N", 0.7184, 0.4618, 0.0061], ["Zr", 0.7389, 0.8993, 0.07], ["Y", 0.4952, 0.6924, 0.5779], ["N", 0.4921, 0.52, 0.1815], ["Y", 0.3998, 0.1217, 0.2904], ["Zr", 0.2182, 0.8467, 0.1208], ["O", 0.8759, 0.693, 0.7735], ["O", 0.3035, 0.9419, 0.9544], ["O", 0.6623, 0.2966, 0.2096], ["O", 0.9031, 0.2529, 0.2376], ["Zr", 0.7487, 0.1453, 0.2855], ["Y", 0.3399, 0.3853, 0.5471], ["O", 0.3827, 0.7916, 0.77], ["O", 0.4549, 0.3911, 0.9117], ["Zr", 0.9744, 0.8698, 0.8616], ["Y", 0.095, 0.1824, 0.7609], ["Y", 0.5464, 0.395, 0.7468], ["O", 0.0219, 0.0309, 0.8941], ["Zr", 0.827, 0.4022, 0.1413], ["O", 0.2452, 0.7671, 0.5512], ["Y", 0.562, 0.3021, 0.0377], ["Y", 0.6069, 0.8687, 0.3601], ["O", 0.8813, 0.2007, 0.7547], ["Y", 0.2503, 0.6468, 0.7329], ["O", 0.6164, 0.5706, 0.4689], ["N", 0.7744, 0.7911, 0.4433], ["Y", 0.3692, 0.5351, 0.0019], ["N", 0.3456, 0.0339, 0.4707], ["O", 0.2143, 0.5444, 0.8866], ["O", 0.3308, 0.9461, 0.2319], ["O", 0.8005, 0.7044, 0.0242], ["Zr", 0.1807, 0.1209, 0.4899], ["Zr", 0.6412, 0.6072, 0.1219], ["O", 0.4984, 0.2806, 0.605], ["O", 0.5663, 0.8709, 0.5493], ["N", 0.7528, 0.531, 0.2536], ["O", 0.2735, 0.1342, 0.8341], ["O", 0.053, 0.7884, 0.0221], ["Zr", 0.2487, 0.3814, 0.2784], ["O", 0.5844, 0.0666, 0.3515], ["O", 0.4747, 0.0285, 0.7516], ["Zr", 0.8219, 0.3361, 0.8498], ["Y", 0.0898, 0.4292, 0.9756], ["O", 0.6961, 0.0306, 0.6562], ["O", 0.4376, 0.7611, 0.3803], ["O", 0.9516, 0.6752, 0.3143], ["O", 0.7692, 0.2414, 0.4487], ["N", 0.3454, 0.722, 0.0821], ["O", 0.1232, 0.802, 0.7736], ["O", 0.0877, 0.4322, 0.3353], ["O", 0.2079, 0.2069, 0.3323], ["O", 0.9752, 0.4339, 0.8044], ["Zr", 0.3654, 0.6488, 0.2616], ["O", 0.7322, 0.4702, 0.7569], ["Y", 0.5203, 0.0792, 0.5667], ["Y", 0.9471, 0.3303, 0.4197], ["O", 0.7959, 0.9105, 0.8908], ["Y", 0.1156, 0.6076, 0.421], ["N", 0.0962, 0.9443, 0.4353], ["Y", 0.9731, 0.1268, 0.0752], ["O", 0.5655, 0.6471, 0.9511], ["O", 0.6364, 0.7008, 0.7233], ["O", 0.1419, 0.0327, 0.112], ["Zr", 0.9266, 0.8623, 0.3664], ["O", 0.907, 0.2992, 0.0014], ["O", 0.015, 0.1946, 0.5386], ["Zr", 0.3108, 0.9676, 0.7705], ["O", 0.1682, 0.0204, 0.6652], ["O", 0.9878, 0.7218, 0.5436], ["O", 0.8386, 0.0194, 0.3876], ["N", 0.1945, 0.7458, 0.2751], ["Zr", 0.9638, 0.5592, 0.6662], ["O", 0.128, 0.2389, 0.9739], ["N", 0.305, 0.5228, 0.3833], ["Y", 0.8488, 0.1107, 0.5754], ["O", 0.2224, 0.2534, 0.6109], ["O", 0.4149, 0.3108, 0.3604], ["Y", 0.6567, 0.0554, 0.8411], ["O", 0.9693, 0.5166, 0.1004], ["O", 0.2396, 0.4393, 0.1128], ["Zr", 0.9473, 0.692, 0.1316], ["O", 0.4111, 0.5286, 0.667], ["O", 0.5844, 0.9528, 0.9879], ["Zr", 0.7264, 0.6212, 0.8574], ["O", 0.1342, 0.5391, 0.6164]]}, "structure_after_r2scan": {"lattice_angstrom": [[11.319, 0.084, 0.058], [0.084, 11.253, 0.239], [0.058, 0.239, 11.152]], "sites_fractional": [["Y", 0.5973, 0.3819, 0.3759], ["O", 0.4025, 0.1944, 0.0874], ["N", 0.7791, 0.0593, 0.117], ["Zr", 0.7795, 0.6012, 0.423], ["Y", 0.4617, 0.8182, 0.9498], ["Zr", 0.2636, 0.1196, 0.0052], ["Zr", 0.2739, 0.879, 0.3956], ["Y", 0.7454, 0.8343, 0.6426], ["O", 0.8931, 0.8571, 0.1905], ["N", 0.8983, 0.4991, 0.5202], ["O", 0.9245, 0.9287, 0.6723], ["Zr", 0.0845, 0.8679, 0.5982], ["O", 0.6531, 0.2536, 0.8653], ["O", 0.6332, 0.78, 0.1878], ["N", 0.7181, 0.4673, 0.0068], ["Zr", 0.7383, 0.8918, 0.0699], ["Y", 0.4855, 0.7063, 0.5913], ["N", 0.4864, 0.519, 0.1856], ["Y", 0.4014, 0.1229, 0.282], ["Zr", 0.2154, 0.8459, 0.1195], ["O", 0.8853, 0.6867, 0.7792], ["O", 0.303, 0.9435, 0.9496], ["O", 0.6617, 0.2886, 0.2033], ["O", 0.903, 0.2439, 0.2381], ["Zr", 0.7503, 0.1369, 0.2781], ["Y", 0.3428, 0.3949, 0.547], ["O", 0.3857, 0.7902, 0.7681], ["O", 0.4738, 0.4213, 0.8962], ["Zr", 0.9741, 0.8736, 0.8602], ["Y", 0.09, 0.1966, 0.7541], ["Y", 0.5643, 0.4268, 0.7237], ["O", 0.0138, 0.0332, 0.8953], ["Zr", 0.8258, 0.3968, 0.1403], ["O", 0.2491, 0.7784, 0.5579], ["Y", 0.5598, 0.3124, 0.0314], ["Y", 0.6012, 0.8702, 0.3608], ["O", 0.8728, 0.1919, 0.7521], ["Y", 0.2443, 0.6531, 0.7356], ["O", 0.615, 0.5471, 0.4921], ["N", 0.7651, 0.7829, 0.4457], ["Y", 0.3672, 0.5384, 0.0043], ["N", 0.3453, 0.0355, 0.4705], ["O", 0.2098, 0.5465, 0.8915], ["O", 0.3375, 0.9462, 0.2286], ["O", 0.8061, 0.7042, 0.0314], ["Zr", 0.1809, 0.1256, 0.4842], ["Zr", 0.6366, 0.6012, 0.1364], ["O", 0.5171, 0.3023, 0.5896], ["O", 0.5659, 0.8783, 0.5528], ["N", 0.7499, 0.5091, 0.2672], ["O", 0.2674, 0.1372, 0.8255], ["O", 0.0575, 0.7892, 0.02], ["Zr", 0.2493, 0.3795, 0.2798], ["O", 0.5842, 0.0693, 0.3491], ["O", 0.4709, 0.0302, 0.7504], ["Zr", 0.8228, 0.3253, 0.8486], ["Y", 0.0906, 0.4237, 0.9783], ["O", 0.6928, 0.0323, 0.6553], ["O", 0.4386, 0.7571, 0.3885], ["O", 0.9427, 0.6661, 0.3141], ["O", 0.7542, 0.2473, 0.4432], ["N", 0.3449, 0.7214, 0.0834], ["O", 0.1296, 0.817, 0.7755], ["O", 0.0856, 0.4268, 0.3345], ["O", 0.2118, 0.2027, 0.3166], ["O", 0.9942, 0.4003, 0.7944], ["Zr", 0.3671, 0.6467, 0.2687], ["O", 0.7613, 0.4761, 0.7576], ["Y", 0.5205, 0.0835, 0.5628], ["Y", 0.9378, 0.335, 0.4142], ["O", 0.7907, 0.9049, 0.8865], ["Y", 0.1052, 0.6015, 0.4229], ["N", 0.0996, 0.9549, 0.4313], ["Y", 0.9766, 0.1193, 0.077], ["O", 0.5777, 0.6614, 0.9632], ["O", 0.6384, 0.688, 0.7248], ["O", 0.1456, 0.0275, 0.11], ["Zr", 0.9249, 0.8514, 0.3714], ["O", 0.9056, 0.2945, 0.0024], ["O", 0.0109, 0.2008, 0.5357], ["Zr", 0.3041, 0.971, 0.7641], ["O", 0.1607, 0.0296, 0.6606], ["O", 0.9907, 0.7419, 0.5245], ["O", 0.8371, 0.0132, 0.3934], ["N", 0.1894, 0.7494, 0.2795], ["Zr", 0.9564, 0.5448, 0.6785], ["O", 0.1273, 0.2348, 0.975], ["N", 0.2941, 0.5221, 0.3856], ["Y", 0.8491, 0.1062, 0.5738], ["O", 0.2207, 0.2618, 0.5987], ["O", 0.4151, 0.3079, 0.3615], ["Y", 0.6542, 0.06, 0.8409], ["O", 0.9667, 0.5125, 0.0988], ["O", 0.2402, 0.4311, 0.1097], ["Zr", 0.9534, 0.6895, 0.1332], ["O", 0.4033, 0.5376, 0.6656], ["O", 0.5845, 0.9534, 0.9924], ["Zr", 0.733, 0.62, 0.8728], ["O", 0.1253, 0.5532, 0.6242]]}, "run_times": ["r²SCAN and HSE06 on the channel's crystal in our DFT code (4 atoms): 11 s on 16 vCPUs (Intel Xeon).", "melt, quench and vibrations of the glass with PET-MAD, 6 runs (99 atoms): 1,512 to 1,624 s each on 4 vCPUs (AMD EPYC).", "r²SCAN relaxation of the glass in our DFT code, 6 runs (99 atoms): 198 to 818 s each on 16 vCPUs (AMD EPYC, Intel Xeon).", "levels of the glass in our DFT code, once with HSE06 and twice with dielectric-dependent PBE0, 6 runs (99 atoms): 198 to 499 s each on 16 vCPUs (AMD EPYC, Intel Xeon).", "melt and quench of the insulator on the channel with PET-MAD, 10 runs (285 atoms): 1,061 to 1,895 s each on 16 vCPUs (AMD EPYC).", "r²SCAN relaxation of the stack in our DFT code, 10 runs (375 atoms): 337 to 793 s each on 16 vCPUs (AMD EPYC, Intel Xeon)."]}